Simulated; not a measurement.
{"formula": "K3Pm2AcSe6", "space_group": "C2/m", "property": "effective masses", "method": {"name": "r²SCAN+rVV10 without spin–orbit coupling or phonons, as the bare bands' conductivity masses, averaged over each edge's carriers at 300 K", "program": "Our DFT code and BoltzTraP2 26.3.1", "known_error": "We have no test with 4f electrons in the core, and in our tests against HSE06 with spin–orbit coupling, r²SCAN's mean masses were 8% off for the electrons of 12 semiconductors and 13% off for the holes of nine, which were mostly too light."}, "notes": ["A carrier's mass is the harmonic mean over directions.", "The distance to the next band is the least at one k-point, among the states within 0.1 eV of the edge.", "Spin–orbit coupling on its heavy atoms can change the masses markedly.", "Real 4f levels, which are left out, can lie within the gap, and then take the place of a band edge.", "Coordinates of k are in the reciprocal axes of the conventional cell.", "The remaining notes are on the crystal's structure and ground state.", "Pm is calculated as trivalent, with its 4f electrons held in the core, so their moment and levels are left out. Its PAW file is pslibrary's, regenerated with an added f projector that was set by agreement with VASP.", "The gap in r²SCAN+rVV10 is usually too narrow, but the 4f levels that are left out, above all Pr's and Tb's, can really lie inside a wide gap, and make the real one narrower still.", "With spin–orbit coupling a gap in r²SCAN+rVV10 is usually too narrow, so it needn't be nearer the real one than the gap without.", "The ground state's values with spin–orbit coupling are our DFT code's without it, plus the changes that VASP finds in r²SCAN, since our DFT code can't add it with our PAW files that hold 4f electrons in the core."], "caution": "The crystal's structure or ground state is in some doubt; see the notes after the results.", "structure": {"cell": {"a": 7.575, "b": 13.123, "c": 7.98, "beta": 108.49}, "sites": [["K", "2a", 0, 0, 0], ["K", "4g", 0, 0.3352, 0], ["Pm", "4h", 0, 0.1669, 0.5], ["Ac", "2d", 0, 0.5, 0.5], ["Se", "4i", 0.2257, 0, 0.7158], ["Se", "8j", 0.2452, 0.3268, 0.7158]], "relaxed_in": "r²SCAN+rVV10", "starting_structure": "a calculated one from the Alexandria database"}, "values": {"electron_mass_mₑ": 0.55, "electron_masses_by_direction_mₑ": {"along b": 0.48, "at 8° from the normal to the bc plane": 0.52, "at 8° from c": 0.71}, "electron_density_of_states_mass_mₑ": 1.2, "effective_density_of_conduction_states_at_300_K_per_cm3": 3.2e+19, "conduction_bottom_at": "zone-boundary point k = (0, 1, 0)", "distance_to_the_next_conduction_band_eV": 0.33, "hole_mass_mₑ": 0.91, "hole_masses_by_direction_mₑ": {"along a": 0.67, "along b": 0.68, "normal to the ab plane": 2.8}, "hole_density_of_states_mass_mₑ": 1.6, "effective_density_of_valence_states_at_300_K_per_cm3": 5e+19, "valence_top_at": "Γ", "distance_to_the_next_valence_band_eV": 0.0}, "ground_state": {"method": "r²SCAN+rVV10", "program": "our DFT code", "energy_above_hull_meV_per_atom": 7, "magnetic_order_without_4f_moments": "none"}, "notes_on_the_results": {"notes": ["Two bands meet at the valence top, to within 5 meV.", "The remaining notes are on the crystal's structure and ground state.", "The ground state's band edges weren't searched for again with spin–orbit coupling, so its gap with that may be too wide."]}, "run_times": {"this_property": ["Our DFT code, r²SCAN+rVV10 single point with band energies, 6 runs (12 atoms, 3×3×3 k-mesh): from 25 s (bands at 53 k-points) to 72 s (bands at 320 k-points) on 16 vCPUs (Intel Xeon), summing to 4.5 min.", "BoltzTraP2, band interpolation and Boltzmann transport (12 atoms, 8 bands, 696 irreducible k-points): 38 s on 4 vCPUs (AMD EPYC).", "Together these used 75 vCPU-minutes."]}}